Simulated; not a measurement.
{"formula": "Cu2CdGeS4", "space_group": "I-42m", "property": "phonon spectrum", "method": {"name": "harmonic phonons by finite displacements in r²SCAN", "program": "The DFT code for the forces and phonopy 4.13 for the interpolation, with our own scripts for the force constants and sums", "known_error": "In our tests of r²SCAN on insulators without moments, the highest optical frequency at Γ, without any longitudinal shift, was typically 1.3% from the measured one (91 crystals) and the entropy at 298 K 1.2% (62), with nine in ten within about 6 and 4%, but one soft polar mode was 30% too low."}, "notes": ["The force constants are from frozen waves at 4 distinct wavevectors, on a superlattice that is at least 10 Å across.", "The LO–TO splitting is from Born charges and ε∞ found by perturbation theory with r²SCAN.", "The optical frequencies at Γ are without the shift of the longitudinal modes.", "The sums over the modes are given whether or not the crystal survives to each temperature, and leave out anharmonicity and thermal expansion.", "An instability between the calculated wavevectors could be missed, as could a weak one to a uniform strain.", "The Debye temperature is that of a Debye spectrum with the same mean frequency, and can lie far from the usual one, which rests on the sound waves.", "The dispersion's lines are in the reciprocal axes of the conventional cell, and run from Γ up to the wave that doubles the primitive cell. A point with * is interpolated, which is least sure for the lowest branches, and can make a real mode imaginary. At ζ = 0 the longitudinal modes have their shift for that direction.", "Wavevectors q are in the reciprocal axes of the conventional cell.", "The remaining notes are on the crystal's structure and ground state.", "r²SCAN puts Cu's and Ag's filled d levels too high, so such a compound's gap is typically 0.6 to 1.1 eV too narrow, and can close."], "values": {"has_imaginary_modes": false, "highest_frequency_cm-1": 393, "optical_frequencies_at_gamma_cm-1": [61, 61, 80, 81, 107, 107, 150, 159, 159, 247, 247, 269, 269, 278, 283, 292, 296, 337, 359, 359, 375], "highest_longitudinal_frequency_at_gamma_cm-1": 388, "frequencies_at_zone_boundary_cm-1": {"q = (1/2, 0, 1/2)": [52, 58, 73, 75, 76, 91, 97, 100, 122, 146, 154, 160, 245, 251, 265, 269, 279, 281, 289, 294, 335, 368, 370, 380], "q = (1/2, 1/2, 0)": [53, 56, 57, 58, 65, 72, 90, 96, 134, 155, 159, 161, 242, 249, 259, 260, 276, 290, 290, 304, 344, 358, 359, 388], "q = (0, 0, 1)": [56, 56, 65, 65, 68, 70, 98, 98, 115, 143, 167, 167, 255, 255, 262, 262, 268, 270, 289, 304, 343, 362, 362, 393]}, "dispersion_cm-1": {"(ζ, 0, 0)": {"ζ = 0": [0, 0, 0, 61, 62, 80, 81, 107, 108, 150, 159, 161, 247, 259, 269, 278, 278, 283, 292, 296, 337, 359, 375, 377], "ζ = 1/4*": [37, 43, 61, 67, 69, 80, 87, 104, 105, 153, 156, 159, 249, 260, 262, 270, 276, 288, 291, 295, 336, 362, 372, 379], "ζ = 1/2*": [50, 63, 70, 70, 82, 92, 98, 99, 119, 147, 154, 160, 243, 255, 262, 272, 279, 281, 289, 293, 336, 367, 373, 379], "ζ = 3/4*": [56, 64, 67, 72, 72, 77, 97, 99, 121, 146, 160, 165, 250, 253, 260, 267, 270, 276, 293, 297, 338, 363, 371, 386], "ζ = 1": [56, 56, 65, 65, 68, 70, 98, 98, 115, 143, 167, 167, 255, 255, 262, 262, 268, 270, 289, 304, 343, 362, 362, 393]}, "(ζ, ζ, 0)": {"ζ = 0": [0, 0, 0, 61, 62, 80, 81, 107, 108, 150, 159, 161, 247, 259, 269, 278, 278, 283, 292, 296, 337, 359, 375, 377], "ζ = 1/8*": [24, 32, 52, 61, 65, 80, 85, 104, 107, 152, 158, 159, 248, 262, 266, 267, 276, 289, 293, 296, 337, 359, 373, 379], "ζ = 1/4*": [42, 55, 61, 63, 78, 90, 92, 94, 108, 151, 157, 160, 248, 256, 260, 267, 272, 287, 296, 299, 337, 359, 369, 383], "ζ = 3/8*": [53, 58, 60, 63, 70, 78, 87, 97, 126, 152, 160, 160, 246, 251, 256, 261, 279, 285, 294, 303, 341, 358, 363, 386], "ζ = 1/2": [53, 56, 57, 58, 65, 72, 90, 96, 134, 155, 159, 161, 242, 249, 259, 260, 276, 290, 290, 304, 344, 358, 359, 388]}, "(0, 0, ζ)": {"ζ = 0": [0, 0, 0, 61, 61, 80, 82, 107, 107, 152, 159, 159, 247, 247, 269, 269, 278, 292, 296, 297, 337, 359, 359, 388], "ζ = 1/4*": [20, 20, 36, 61, 61, 79, 82, 106, 106, 152, 160, 160, 248, 248, 268, 268, 276, 290, 294, 298, 339, 359, 359, 388], "ζ = 1/2*": [38, 38, 62, 63, 63, 75, 86, 103, 103, 150, 163, 163, 250, 250, 266, 266, 272, 283, 291, 301, 341, 360, 360, 390], "ζ = 3/4*": [51, 51, 64, 64, 68, 72, 100, 100, 104, 146, 166, 166, 253, 253, 264, 264, 269, 274, 290, 303, 343, 361, 361, 392], "ζ = 1": [56, 56, 65, 65, 68, 70, 98, 98, 115, 143, 167, 167, 255, 255, 262, 262, 268, 270, 289, 304, 343, 362, 362, 393]}}, "density_of_states": {"bin_width_cm-1": 20, "percent_of_modes": [0, 1, 7, 14, 10, 3, 2, 10, 3, 0, 0, 0, 10, 11, 11, 1, 3, 2, 8, 4]}, "mean_frequency_cm-1": 200, "mean_frequency_by_element_cm-1": {"Cu": 112, "Cd": 97, "Ge": 203, "S": 269}, "debye_temperature_of_the_mean_frequency_K": 383, "widest_gap_cm-1": 75, "branch_groups": [{"branches": 9, "range_cm-1": [0, 134], "kinetic_energy_percent": {"Cu": 49, "Cd": 27, "S": 14}}, {"branches": 3, "range_cm-1": [143, 167], "kinetic_energy_percent": {"Ge": 40, "Cu": 34, "S": 18}}, {"branches": 8, "range_cm-1": [242, 304], "kinetic_energy_percent": {"S": 88}}, {"branches": 1, "range_cm-1": [335, 345], "kinetic_energy_percent": {"S": 98}}, {"branches": 3, "range_cm-1": [358, 393], "kinetic_energy_percent": {"S": 72, "Ge": 28}}], "zero_point_energy_meV_per_atom": 37.2, "vibrational_free_energy_meV_per_atom": {"50 K": 36, "100 K": 32, "200 K": 14, "298 K": -14, "600 K": -143, "1000 K": -373}, "vibrational_entropy_J_per_K_mol_atoms": {"50 K": 4.2, "100 K": 11.4, "200 K": 23.4, "298 K": 32.0, "600 K": 48.6, "1000 K": 61.1}, "isochoric_heat_capacity_J_per_K_mol_atoms": {"50 K": 7.2, "100 K": 13.8, "200 K": 20.4, "298 K": 22.7, "600 K": 24.3, "1000 K": 24.7}, "isochoric_specific_heat_at_298_K_J_per_g_K": 0.412, "mean_on_site_force_constant_N_per_m": {"Cu": 60, "Cd": 92, "Ge": 231, "S": 150}, "rms_displacement_along_one_axis_at_298_K_Å": {"Cu": 0.128, "Cd": 0.12, "Ge": 0.087, "S": 0.097}, "rms_displacement_along_one_axis_at_0_K_Å": {"Cu": 0.054, "Cd": 0.046, "Ge": 0.04, "S": 0.05}, "rms_displacement_by_axis_at_298_K_Å": {"Cu": {"c": 0.131, "perpendicular to c": 0.127}, "Cd": {"c": 0.13, "perpendicular to c": 0.115}, "Ge": {"c": 0.086, "perpendicular to c": 0.088}, "S": {"c": 0.097, "perpendicular to c": 0.097}}}, "measured": ["Measured on Cu2CdGeS4 (Pmn21): highest zone-centre phonon 388 cm⁻¹ (powder, 295 K, micro-Raman)."], "structure": {"cell": {"a": 5.495, "c": 10.474}, "sites": [["Cu", "4d", 0, 0.5, 0.25], ["Cd", "2a", 0, 0, 0], ["Ge", "2b", 0, 0, 0.5], ["S", "8i", 0.2267, 0.2267, 0.3663]], "relaxed_in": "r²SCAN", "starting_structure": "a calculated one from the Alexandria database"}, "ground_state": {"method": "r²SCAN", "program": "dft", "energy_above_hull_meV_per_atom": 0, "magnetic_order": "none"}, "notes_on_the_results": {"notes": ["The zone's boundary is listed only where a wave doubles the cell. The softest mode there has 71% of its kinetic energy on Cd, 16% on S and 13% on Cu, and moves the atoms mostly along c. Cd moves furthest."]}, "run_times": {"this_property": ["r²SCAN single point (8 atoms, 8×8×8 k-mesh): 39 s on 4 vCPUs (AMD EPYC).", "r²SCAN single point, 34 runs: from 16 s (8 atoms, 8×8×8 k-mesh) to 82 s (16 atoms, 256 k-points) on 16 vCPUs (AMD EPYC), summing to 22 min.", "r²SCAN DFPT permittivity and Born charges with their ground state (8 atoms, 245 k-points, further k-points of its own for the field's response): 39 s on 16 vCPUs (AMD EPYC).", "phonopy, phonon spectrum and thermal properties from given force constants (8 atoms): 3 s on 4 vCPUs (AMD EPYC).", "phonopy, phonon density of states from given force constants (8 atoms): 3 s on 4 vCPUs (AMD EPYC).", "phonopy, phonon dispersion from given force constants (8 atoms): 2 s on 4 vCPUs (AMD EPYC).", "Together these used 6.2 vCPU-hours."]}}